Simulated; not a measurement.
{"series": "surface segregation, as the crystal changes (dopant: P; its sublattice: anion sites; face: (0001)-2×2 with metal adatoms; cover: none)", "what_changes": "the crystal", "about": "These values are gathered from the members' own records, and the series may have further members that aren't given here. A pair of members is compared in the methods that have both. The methods disagree on it if two put it in opposite orders, each by more than any stated margin, and it's otherwise too close to tell if one is within that margin. Signs are counted likewise. A percentage is null where the mean size is within the margin. Agreement between methods doesn't show that they're right.", "quantities": [{"quantity": "the segregation energy from a deep layer to the lowest site in the outermost layer of the atoms that it replaces, with any cover left in place, in eV", "methods_and_checks": ["Plane-wave PAW DFT on slabs in the DFT code, with no zero-point terms. The structures were relaxed with r²SCAN+rVV10, and any other method is a single point on those. This sort of step missed our check against measurements. Against 6 measured segregation enthalpies on Si(001) and Ge(001), r²SCAN+rVV10 was off by 0.29 eV on average (53% of their mean size), and too low in 4. On the same structures the error was 0.30 eV (53%) in HSE06-D3(BJ), 0.26 eV (47%) in rev-vdW-DF2, 0.28 eV (51%) in RPBE. Of 9 differences over 0.3 eV between those cases, r²SCAN+rVV10 had the right sign in 8, and was off by 0.39 eV (72%) on average. The references are all one laboratory's, from growth that may not have reached equilibrium, and no compound was checked. RPBE has no dispersion term, so can put a state that dispersion binds, as it does a large adsorbed molecule, far too high. The methods' agreement is therefore also counted without it. "], "members": [{"member": "GaN", "r²SCAN+rVV10": -1.31, "HSE06-D3(BJ)": -1.27, "rev-vdW-DF2": -1.19, "RPBE": -1.15}, {"member": "InN", "note": "Its own record lists a doubt.", "r²SCAN+rVV10": -0.7, "HSE06-D3(BJ)": -0.64, "rev-vdW-DF2": -0.66, "RPBE": -0.62}], "agreement": {"margin": 0.03, "all methods but RPBE": {"on_each_member's_sign": {"agree": 2, "disagree": 0}, "on_each_pair's_order": {"agree": 1, "disagree": 0}}, "all methods": {"on_each_member's_sign": {"agree": 2, "disagree": 0}, "on_each_pair's_order": {"agree": 1, "disagree": 0}}, "HSE06-D3(BJ) against r²SCAN+rVV10": {"on_each_member's_sign": {"agree": 2, "disagree": 0}, "on_each_pair's_order": {"agree": 1, "disagree": 0}, "mean_difference": 0.05, "mean_absolute_difference_as_percent_of_the_mean_size": 5.0, "mean_absolute_difference_in_changes_between_members_as_percent_of_their_mean_size": 3.3}, "rev-vdW-DF2 against r²SCAN+rVV10": {"on_each_member's_sign": {"agree": 2, "disagree": 0}, "on_each_pair's_order": {"agree": 1, "disagree": 0}, "mean_difference": 0.08, "mean_absolute_difference_as_percent_of_the_mean_size": 8.0, "mean_absolute_difference_in_changes_between_members_as_percent_of_their_mean_size": 13.1}, "RPBE against r²SCAN+rVV10": {"on_each_member's_sign": {"agree": 2, "disagree": 0}, "on_each_pair's_order": {"agree": 1, "disagree": 0}, "mean_difference": 0.12, "mean_absolute_difference_as_percent_of_the_mean_size": 11.9, "mean_absolute_difference_in_changes_between_members_as_percent_of_their_mean_size": 13.1}}}, {"quantity": "the segregation energy from a deep layer to the lowest site in the second outermost layer of the atoms that it replaces, with any cover left in place, in eV", "methods_and_checks": ["Plane-wave PAW DFT on slabs in the DFT code, with no zero-point terms. The structures were relaxed with r²SCAN+rVV10, and any other method is a single point on those. This sort of step missed our check against measurements. Against 6 measured segregation enthalpies on Si(001) and Ge(001), r²SCAN+rVV10 was off by 0.29 eV on average (53% of their mean size), and too low in 4. On the same structures the error was 0.30 eV (53%) in HSE06-D3(BJ), 0.26 eV (47%) in rev-vdW-DF2, 0.28 eV (51%) in RPBE. Of 9 differences over 0.3 eV between those cases, r²SCAN+rVV10 had the right sign in 8, and was off by 0.39 eV (72%) on average. The references are all one laboratory's, from growth that may not have reached equilibrium, and no compound was checked. RPBE has no dispersion term, so can put a state that dispersion binds, as it does a large adsorbed molecule, far too high. The methods' agreement is therefore also counted without it. "], "members": [{"member": "GaN", "r²SCAN+rVV10": -0.44, "HSE06-D3(BJ)": -0.45, "rev-vdW-DF2": -0.41, "RPBE": -0.42}, {"member": "InN", "note": "Its own record lists a doubt.", "r²SCAN+rVV10": -0.19, "HSE06-D3(BJ)": -0.17, "rev-vdW-DF2": -0.22, "RPBE": -0.22}], "agreement": {"margin": 0.03, "all methods but RPBE": {"on_each_member's_sign": {"agree": 2, "disagree": 0}, "on_each_pair's_order": {"agree": 1, "disagree": 0}}, "all methods": {"on_each_member's_sign": {"agree": 2, "disagree": 0}, "on_each_pair's_order": {"agree": 1, "disagree": 0}}, "HSE06-D3(BJ) against r²SCAN+rVV10": {"on_each_member's_sign": {"agree": 2, "disagree": 0}, "on_each_pair's_order": {"agree": 1, "disagree": 0}, "mean_difference": 0.005, "mean_absolute_difference_as_percent_of_the_mean_size": 4.8, "mean_absolute_difference_in_changes_between_members_as_percent_of_their_mean_size": 12.0}, "rev-vdW-DF2 against r²SCAN+rVV10": {"on_each_member's_sign": {"agree": 2, "disagree": 0}, "on_each_pair's_order": {"agree": 1, "disagree": 0}, "mean_difference": 0.0, "mean_absolute_difference_as_percent_of_the_mean_size": 9.5, "mean_absolute_difference_in_changes_between_members_as_percent_of_their_mean_size": 24.0}, "RPBE against r²SCAN+rVV10": {"on_each_member's_sign": {"agree": 2, "disagree": 0}, "on_each_pair's_order": {"agree": 1, "disagree": 0}, "mean_difference": -0.005, "mean_absolute_difference_as_percent_of_the_mean_size": 7.9, "mean_absolute_difference_in_changes_between_members_as_percent_of_their_mean_size": 20.0}}}]}